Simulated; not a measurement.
{"formula": "HgZn3Se4", "space_group": "Pmn2_1", "property": "band gap", "method": {"name": "HSE06, without phonons or spin–orbit coupling, but for the values that name the coupling", "program": "dft", "known_error": "In our tests on 150 semiconductors to which it gave 1 to 4 eV, HSE06 missed the measured gap by 0.3 eV on average, and was up to about 1 eV too narrow in ionic ones."}, "notes": ["The change that spin–orbit coupling makes to the gap is from HSE06 made self-consistent with it.", "In our tests on 16 gaps under 4 eV, HSE06 with the coupling was 0.2 eV narrower than measured on average, and it can be 1 eV narrower in an ionic crystal."], "structure": {"cell": {"a": 8.127, "b": 7.031, "c": 6.69}, "sites": [["Hg", "2a", 0, 0.1651, 0], ["Zn", "2a", 0, 0.8261, 0.4948], ["Zn", "4b", 0.2495, 0.3357, 0.4927], ["Se", "2a", 0, 0.161, 0.3953], ["Se", "2a", 0, 0.8109, 0.86], ["Se", "4b", 0.2364, 0.6579, 0.3583]], "relaxed_in": "r²SCAN+rVV10", "starting_structure": "a calculated one from the Alexandria database"}, "values": {"band_gap_eV": 1.7, "gap_type": "direct", "valence_top_at": "Γ", "conduction_bottom_at": "Γ", "least_direct_gap_eV": 1.7, "band_gap_with_spin_orbit_eV": 1.58, "least_direct_gap_with_spin_orbit_eV": 1.58}, "ground_state": {"method": "r²SCAN+rVV10", "program": "dft", "energy_above_hull_meV_per_atom": 15, "band_gap_eV": 1.12, "band_gap_with_spin_orbit_eV": 1.02, "magnetic_order": "none"}, "run_times": {"this_property": ["HSE06 single point, 2 runs (16 atoms): 15 s (12 k-points) and 43 s (54 k-points) on 16 vCPUs (AMD EPYC).", "HSE06+SOC single point (16 atoms, 12 k-points): 1.8 min on 16 vCPUs (AMD EPYC).", "Together these used 45 vCPU-minutes."]}}